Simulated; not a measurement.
{"material": "amorphous Ga₂O₃", "defect": "interstitial Na", "method": "These results are calculated by density functional theory, in the hybrid HSE06 unless a key names another functional. The film is modelled by 6 periodic cells, with no surface, which were chosen from 8 for a low energy and a wide gap. First the learned potential PET-MAD-S 1.6 quenched them from the melt at about 50 K/ps, with springs to keep hot anions from pairing. r²SCAN then aged each by keeping whichever of over 100 local disturbances lowered it, and r²SCAN+rVV10 relaxed it to zero stress. Plain r²SCAN then relaxed its atoms once more. Each site is a random hollow of a cell. The film only relaxes about the defect, and isn't melted or annealed with it, so an impurity that was there during growth may be bonded otherwise. The search can move the defect by a bond or more, and to another place at each charge. Our plane-wave PAW DFT code relaxed each charge at fixed volume and spin, first in r²SCAN (500 eV) from distorted starts and from the neighbouring charges' structures, and then in HSE06 (450 eV) from the best of those, at the k-point (¼, ¼, ¼), with Γ too for the band edges. Spin–orbit coupling and zero-point motion are left out. Charged cells have Kumagai and Oba's correction, and vertical levels that of Gake et al., both in our own code, with the film's dielectric constants from perturbation theory in r²SCAN, at Γ in one to three of its cells.", "known_error": "In our tests, mostly on vacancies, H and main-group guests in oxides and nitrides, a site's thermodynamic level in HSE06 moved by 0.05 eV in VASP at the same structures (root mean square), by 0.2 in a cell four times as large, and by 0.2 with 60% more starts, which moved a mean of six sites by 0.1. Most hardly moved, and a few by 1 eV or more. Those starts moved HSE06's vertical levels by 0.4 eV, and formation energies in both HSE06 and r²SCAN by 0.2, apart from two sites in Si₃N₄. Where we compared them, HSE06's gaps of such cells lay from about 1.5 eV under measured ones (SiO₂ and AlN) to about 1 over (Nb₂O₅), so whether a level near an edge is in a real film's gap isn't settled.", "check_against_measurements": "In HSE06, eleven vertical levels in amorphous oxides were 0.9 eV from measured absorption, photoemission and detrapping energies (root mean square), which misses our bar of 0.6, though an absorption also has the attraction that these leave out. The error in a change was 1.2 eV, against 2.1 for predicting none. HSE06's thermodynamic levels in two silicate glasses failed against redox potentials in melts: under 80% of pairs were in order, and changes were worse than predicting none. A melt compensates each charge and these cells don't, and the errors follow the defect's charge, by about 1 eV for each unit.", "definitions": "A level is the Fermi level at which two relaxed charges are equal in energy, whatever barrier lies between them. A vertical level keeps the atoms of its first charge, and has no attraction between electron and hole. Each method's edges are its own highest filled and lowest empty levels of the same cell with nothing added. They can be tail states, and they and the film's own traps can lie on the miscoordinated atoms that a fast quench leaves. U is the level at which a charge gains an electron less that at which it loses one. It is given only at sites where every carrier is on or beside the defect, and the spin on the Na changes in both steps with no bond between anions made or broken, so its mean needn't be the difference of the mean levels. A carrier counts as spread if under about half of it lies in a sphere of 15 atoms' volume. So small a cell can't hold a shallow, hydrogen-like state. A state with no unpaired electron is spin-restricted. Each method has its own state of each charge, which is the lowest that it found, except that one with a spread carrier has to be 0.7 eV lower to count, and one with a carrier trapped elsewhere 0.5 eV. Charges that weren't tried can be lower, as the film itself can trap further carriers. A bond is any contact within 0.45 Å of the covalent radii's sum that no third atom bridges at over 80°. Formation energies have the Fermi level at the method's own valence edge, and exchange atoms with bcc Na. They leave out what the glass itself gained, where undoing the defect shows a gain. If the Na held all the change, its formal valence would be the charge. An atom's spin or share is that in its Voronoi cell.", "charges_tried": ["+1", "0"], "site": "5 of 6", "place_angstrom": [7.3, 9.68, 7.93], "the_host_cells_atoms_by_number_of_bonds_in_r2scan": {"Ga": {"4": 17, "5": 22, "6": 3}, "O": {"2": 1, "3": 54, "4": 8}}, "structure_before_relaxing_made_from_the_r2scan_host": {"lattice_angstrom": [[10.882, 0.037, -0.084], [0.038, 10.499, -0.013], [-0.081, -0.012, 10.532]], "positions_angstrom": {"Ga1": [6.39, 2.27, 8.42], "Ga2": [7.03, 3.82, 4.78], "Ga3": [2.25, 4.35, 4.91], "Ga4": [0.13, 8.71, 8.74], "Ga5": [3.5, 2.39, 10.21], "Ga6": [4.71, 9.32, 2.86], "Ga7": [4.74, 5.57, 3.38], "Ga8": [6.81, 8.85, 5.44], "Ga9": [7.49, 9.39, 2.06], "Ga10": [9.65, 9.71, 4.56], "Ga11": [5.75, 0.45, 0.28], "Ga12": [3.3, 2.16, 6.96], "Ga13": [8.71, 1.4, 6.09], "Ga14": [9.72, 4.22, 1.78], "Ga15": [6.18, 3.78, 1.15], "Ga16": [8.01, 6.52, 3.33], "Ga17": [10.08, 4.19, 5.67], "Ga18": [5.25, 7.58, 8.38], "Ga19": [0.63, 6.13, 3.08], "Ga20": [3.73, 9.44, 6.24], "Ga21": [4.33, 2.37, 3.46], "Ga22": [3.18, 7.29, 1.44], "Ga23": [5.77, 1.2, 5.47], "Ga24": [9.52, 2.74, 8.77], "Ga25": [3.07, 5.84, 9.56], "Ga26": [6.02, 7.25, 0.77], "Ga27": [4.87, 4.76, 6.8], "Ga28": [2.9, 10.19, 8.76], "Ga29": [0.58, 1.2, -0.06], "Ga30": [8.49, 0.08, 9.2], "Ga31": [8.65, 1.69, 1.49], "Ga32": [2.4, 0.4, 1.94], "Ga33": [0.32, 1.85, 3.88], "Ga34": [8.45, 7.88, 9.49], "Ga35": [7.88, 5.08, 9.71], "Ga36": [0.38, 5.89, -0.16], "Ga37": [10.35, 8.97, 1.28], "Ga38": [7.83, 6.4, 6.58], "Ga39": [0.29, 7.05, 6.09], "Ga40": [1.63, 9.01, 3.83], "Ga41": [1.24, 3.59, 8.26], "Ga42": [2.48, 4.13, 1.76], "O43": [3.3, 8.77, 4.62], "O44": [4.2, 0.75, 2.54], "O45": [6.68, 0.57, 9.2], "O46": [1.09, 10.23, 9.18], "O47": [3.31, 4.25, 0.1], "O48": [1.93, 6.86, 0.17], "O49": [5.47, 10.03, 6.07], "O50": [6.59, 7.87, 9.62], "O51": [7.78, 3.4, 8.97], "O52": [6.71, 4.86, 6.34], "O53": [6.95, 1.89, 6.66], "O54": [4.81, 3.92, 2.36], "O55": [4.06, 1.87, 5.28], "O56": [8.02, 7.46, 4.92], "O57": [10.19, 2.4, 2.28], "O58": [9.59, 5.05, 0.06], "O59": [0.23, 2.86, 9.76], "O60": [0.67, 10.34, 1.18], "O61": [6.36, 7.61, 6.83], "O62": [7.96, 3.42, 1.56], "O63": [9.43, 1.32, -0.16], "O64": [10.18, 0.94, 4.99], "O65": [4.86, 3.08, 7.71], "O66": [0.5, 3.53, 4.64], "O67": [2.97, 9.03, 2.12], "O68": [3.84, 8.72, 7.99], "O69": [7.64, 7.46, 1.82], "O70": [0.21, 8.63, 5.06], "O71": [11.5, 7.93, 2.47], "O72": [10.33, 7.66, 10.18], "O73": [4.34, 5.92, 8.11], "O74": [3.88, 0.43, 10.1], "O75": [8.68, 3.15, 5.12], "O76": [9.2, 9.07, 8.25], "O77": [1.01, 7.71, 7.57], "O78": [4.12, 4.98, 5.07], "O79": [0.69, 4.83, 1.65], "O80": [2.37, 3.75, 6.66], "O81": [9.24, 1.18, 7.84], "O82": [6.21, 2.33, 4.04], "O83": [9.22, -0.9, 2.78], "O84": [6.7, 5.23, 3.6], "O85": [2.81, 5.82, 2.65], "O86": [6.5, 5.37, 0.25], "O87": [10.45, 3.56, 7.34], "O88": [1.27, 6.02, 4.84], "O89": [5.7, 9.27, 1.15], "O90": [4.94, 7.18, 2.47], "O91": [2.6, 3.2, 3.38], "O92": [2.5, 2.25, 8.68], "O93": [1.51, 0.41, 3.61], "O94": [8.66, 9.34, 0.27], "O95": [6.35, 9.35, 3.68], "O96": [9.68, 5.94, 6.08], "O97": [2.8, 0.35, 7.02], "O98": [7.14, 0.73, 1.64], "O99": [4.34, 7.11, -0.1], "O100": [8.36, 6.29, 8.43], "O101": [9.62, 5.59, 3.08], "O102": [5.41, 2.44, 10.53], "O103": [2.17, 1.97, 0.94], "O104": [1.34, 5.28, 8.9], "O105": [8.18, 10.11, 5.59], "Na106": [7.3, 9.68, 7.93]}}, "gap_in_hse06_ev": 3.75, "gap_in_r2scan_ev": 2.52, "levels": [{"charges": "+1/0", "above_valence_edge_in_hse06_ev": null, "below_conduction_edge_in_hse06_ev": null, "notes_on_hse06": ["Here there is no value, as a carrier is spread over the cell at charge 0."]}], "states_in_hse06": [{"charge": "+1", "unpaired_electrons": 0, "lowest_of_the_charges_tried_at_fermi_levels": "throughout the gap", "formation_energy_in_r2scan_ev": -3.31, "correction_included_in_hse06_ev": 0.27, "bonds_of_the_added_Na": "O at 2.14, O at 2.27, O at 2.29, O at 2.45, O at 2.60, O at 2.61, O at 2.68 Å", "unpaired_electrons_tried_in_either_method": [0], "starts": {"HSE06": 1, "r²SCAN": 6}, "largest_force_ev_per_angstrom": 0.012, "relaxed_positions_of_atoms_that_moved_over_0.15_angstrom": {"Ga6": [4.78, 9.44, 2.65], "Ga8": [6.69, 8.72, 5.24], "Ga10": [9.5, 9.6, 4.59], "Ga30": [8.62, 0.13, 9.32], "Ga40": [1.5, 8.99, 3.95], "O43": [3.04, 8.54, 4.78], "O45": [6.8, 0.64, 9.27], "O49": [5.34, 9.94, 5.83], "O53": [6.87, 1.64, 6.75], "O64": [10.02, 0.85, 4.96], "O70": [0.06, 8.55, 5.09], "O95": [6.35, 9.29, 3.52], "O105": [8.05, 9.99, 5.65], "Na106": [6.67, 9.72, 7.66]}}, {"charge": "0", "unpaired_electrons": 1, "carriers": "some spread over the cell", "bonds_of_the_added_Na": "O at 2.14, O at 2.26, O at 2.29, O at 2.45, O at 2.59, O at 2.62, O at 2.62 Å", "atoms_with_most_spin": [{"atom": "Ga38", "spin": 0.02, "from_the_added_atom_angstrom": 3.7, "bonds": "O at 1.92, O at 1.93, O at 1.94, O at 1.97, O at 2.01 Å"}], "unpaired_electrons_tried_in_either_method": [1], "starts": {"HSE06": 2, "r²SCAN": 14}, "largest_force_ev_per_angstrom": 0.019, "relaxed_positions_of_atoms_that_moved_over_0.15_angstrom": {"Ga6": [4.76, 9.4, 2.68], "Ga8": [6.71, 8.73, 5.25], "Ga10": [9.53, 9.61, 4.6], "Ga30": [8.62, 0.13, 9.35], "O43": [3.11, 8.58, 4.73], "O45": [6.8, 0.63, 9.29], "O49": [5.37, 9.95, 5.87], "O53": [6.88, 1.65, 6.76], "O105": [8.08, 10.0, 5.66], "Na106": [6.72, 9.71, 7.67]}}]}